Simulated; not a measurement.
{"formula": "Ag2GeSe2S", "space_group": "Cmc2_1", "property": "Raman spectrum", "method": {"name": "harmonic modes at Γ, from force constants by displacements in r²SCAN+rVV10, and Born charges and Raman tensors by perturbation theory in r²SCAN, with Placzek's formula for a powder's areas at 532 nm and 300 K, off resonance", "program": "Our DFT code, with our own scripts for the modes, their symmetries and their areas", "known_error": "In our tests on 40 insulators, half of 110 measured Raman lines were met within 1.4%, and nine in ten within 7%; the line of largest area was the one that is measured strongest in 8 of 10 crystals (whose spectra we took from memory), and no efficiency was set against a measured one."}, "notes": ["Strongest means of largest area. Widths aren't calculated, and a narrow line may stand taller.", "Only a few kinds of bond are examined in naming a mode's motion, so it may also stretch others.", "Stability away from Γ wasn't calculated.", "The remaining notes are on the crystal's structure and ground state.", "r²SCAN+rVV10 puts Cu's and Ag's filled d levels too high, so such a compound's gap is typically 0.6 to 1.1 eV too narrow, and can close."], "caution": "Some of these results are doubtful; see the notes after them.", "values": {"lines_allowed_by_symmetry": 33, "strongest_line_cm-1": 249, "strongest_line_percent_of_area": 55, "strongest_line_efficiency_1e-9_per_cm_per_sr": 22000, "total_efficiency_1e-9_per_cm_per_sr": 39000, "lines": [{"frequency_cm-1": 21, "symmetry": "A2", "area_percent_of_strongest": null, "kinetic_energy_and_motion": "Ag 79%, Se 19%"}, {"frequency_cm-1": 27, "symmetry": "A1", "area_percent_of_strongest": null, "kinetic_energy_and_motion": "Ag 66%, Se 27%"}, {"frequency_cm-1": 37, "symmetry": "B1", "area_percent_of_strongest": null, "kinetic_energy_and_motion": "Ag 70%, Se 30%"}, {"frequency_cm-1": 38, "symmetry": "A2", "area_percent_of_strongest": null, "kinetic_energy_and_motion": "Ag 75%, Se 16%"}, {"frequency_cm-1": 40, "symmetry": "B2", "area_percent_of_strongest": null, "kinetic_energy_and_motion": "Ag 82%"}, {"frequency_cm-1": 46, "symmetry": "A1", "area_percent_of_strongest": null, "kinetic_energy_and_motion": "Ag 83%"}, {"frequency_cm-1": 58, "symmetry": "B1", "area_percent_of_strongest": 3, "kinetic_energy_and_motion": "Ag 63%, Se 22%"}, {"frequency_cm-1": 58, "symmetry": "B2", "area_percent_of_strongest": 6, "kinetic_energy_and_motion": "Ag 73%, Se 16%"}, {"frequency_cm-1": 67, "symmetry": "A2", "area_percent_of_strongest": 1, "kinetic_energy_and_motion": "Ag 54%, Se 29%, Ge 16%"}, {"frequency_cm-1": 75, "symmetry": "B1", "area_percent_of_strongest": 3, "kinetic_energy_and_motion": "Ag 73%, Se 15%"}, {"frequency_cm-1": 93, "symmetry": "A2", "area_percent_of_strongest": "<1", "kinetic_energy_and_motion": "Se 42%, Ag 41%, Ge 17%"}, {"frequency_cm-1": 95, "symmetry": "A1", "area_percent_of_strongest": 2, "kinetic_energy_and_motion": "Ge 56%, Ag 30%"}, {"frequency_cm-1": 112, "symmetry": "B2", "area_percent_of_strongest": "<1", "kinetic_energy_and_motion": "Ag 49%, Ge 27%, Se 17%"}, {"frequency_cm-1": 138, "symmetry": "A1", "area_percent_of_strongest": 7, "kinetic_energy_and_motion": "Ag 34%, Ge 32%, Se 31%"}, {"frequency_cm-1": 140, "symmetry": "A2", "area_percent_of_strongest": "<1", "kinetic_energy_and_motion": "Se 77%, S 17%"}, {"frequency_cm-1": 143, "symmetry": "B1", "area_percent_of_strongest": "<1", "kinetic_energy_and_motion": "Se 81%"}, {"frequency_cm-1": 151, "symmetry": "A1", "area_percent_of_strongest": 17, "kinetic_energy_and_motion": "Se 65%, Ag 23%"}, {"frequency_cm-1": 154, "symmetry": "B2", "area_percent_of_strongest": 5, "kinetic_energy_and_motion": "Se 69%, Ag 24%"}, {"frequency_cm-1": 159, "symmetry": "A2", "area_percent_of_strongest": 3, "kinetic_energy_and_motion": "Se 70%, Ag 28%"}, {"frequency_cm-1": 162, "symmetry": "B1", "area_percent_of_strongest": 3, "kinetic_energy_and_motion": "Se 67%, Ag 30%"}, {"frequency_cm-1": 167, "symmetry": "A1", "area_percent_of_strongest": 8, "kinetic_energy_and_motion": "Se 76%, Ag 17%"}, {"frequency_cm-1": 167, "symmetry": "B2", "area_percent_of_strongest": 2, "kinetic_energy_and_motion": "Se 78%, Ag 16%"}, {"frequency_cm-1": 176, "symmetry": "B2", "area_percent_of_strongest": 4, "kinetic_energy_and_motion": "Ge 69%"}, {"frequency_cm-1": 196, "symmetry": "A2", "area_percent_of_strongest": 5, "kinetic_energy_and_motion": "S 74%, Ag 16%"}, {"frequency_cm-1": 199, "symmetry": "B1", "area_percent_of_strongest": 4, "kinetic_energy_and_motion": "S 69%, Ag 15%"}, {"frequency_cm-1": 243, "symmetry": "B2", "area_percent_of_strongest": 2, "kinetic_energy_and_motion": "Se 67%, Ge 28%; stretches Ge–Se"}, {"frequency_cm-1": 249, "symmetry": "A1", "area_percent_of_strongest": 100, "kinetic_energy_and_motion": "Se 47%, S 36%, Ge 16%"}, {"frequency_cm-1": 285, "symmetry": "A1", "area_percent_of_strongest": "<1", "kinetic_energy_and_motion": "S 56%, Ge 31%; stretches Ge–S"}, {"frequency_cm-1": 292, "symmetry": "B2", "area_percent_of_strongest": 2, "kinetic_energy_and_motion": "S 89%; stretches Ge–S"}, {"frequency_cm-1": 305, "symmetry": "B1", "area_percent_of_strongest": "<1", "kinetic_energy_and_motion": "Ge 60%, Se 39%; stretches Ge–Se"}, {"frequency_cm-1": 307, "symmetry": "A2", "area_percent_of_strongest": "<1", "kinetic_energy_and_motion": "Ge 62%, Se 38%; stretches Ge–Se"}, {"frequency_cm-1": 326, "symmetry": "A1", "area_percent_of_strongest": "<1", "kinetic_energy_and_motion": "S 79%, Ge 18%; stretches Ge–S"}, {"frequency_cm-1": 340, "symmetry": "B2", "area_percent_of_strongest": 2, "kinetic_energy_and_motion": "S 74%, Ge 26%; stretches Ge–S"}], "optical_modes_by_where_symmetry_allows_them": {"Raman": "8A2", "Raman and infrared": "9A1 + 7B1 + 9B2"}, "mean_electronic_permittivity": 8.58}, "structure": {"cell": {"a": 12.096, "b": 7.22, "c": 6.564}, "sites": [["Ag", "8b", 0.1376, 0.1498, 0], ["Ge", "4a", 0, 0.3439, 0.475], ["Se", "8b", 0.1633, 0.1955, 0.3924], ["S", "4a", 0, 0.3657, 0.8344]], "relaxed_in": "r²SCAN+rVV10", "starting_structure": "a calculated one from the Alexandria database"}, "ground_state": {"method": "r²SCAN+rVV10", "program": "our DFT code", "energy_above_hull_meV_per_atom": 31, "magnetic_order": "none"}, "repeats": [{"of": "the Raman spectrum", "report": ["Where the record gives no value, any figure that this repeat has for it isn't a value either.", "The force constants were calculated again, by displacements in VASP with r²SCAN+rVV10, on the first calculation's structure, with no atom relaxed again. The highest mode lies at 341 cm⁻¹. The line at 249 cm⁻¹ moves to 250. The strengths weren't repeated, so the choice of the strongest line is the first calculation's. They would be compared in PBEsol, in which our DFT code gave none. In PBEsol the crystal has no gap, or almost none, so it has no such response.", "A value that rests on strengths which weren't repeated (here the scattering efficiency of the strongest Raman line above 50 cm⁻¹; the scattering efficiency of all the Raman lines above 50 cm⁻¹, longitudinal ones aside; the share of the strongest Raman line in the spectrum's area) isn't checked by this."], "run_times": {"this_calculation": ["Our DFT code, r²SCAN+rVV10 finite-difference Γ-point phonons with their ground state (12 atoms, 576 k-points): 19 min on 16 vCPUs (Intel Xeon).", "Our DFT code, PBEsol DFPT Raman tensors and χ⁽²⁾ with their ground state (12 atoms, 4×4×4 k-mesh, 539-point k-mesh for the density and further k-points of its own for the field's response): 53 min on 16 vCPUs (Intel Xeon)."]}}], "notes_on_the_results": {"notes": ["Its lines under 50 cm⁻¹ aren't counted among the strongest, in the shares or in the efficiencies. They lie close to the laser's own line, and their areas go nearly as the inverse square of an unsure frequency. As calculated, and in percent of the strongest line above 50 cm⁻¹, those areas are 4 at 21, 14 at 27, 5 at 37, under 1 at 38, 5 at 40 and 14 at 46 cm⁻¹.", "In the vibration at 249 cm⁻¹, with the largest move of an atom taken as 0.1 Å, the first-order changes of length include 0.00 to +0.05 Å for Ge–S (2.29 to 2.36 Å long, and changing most at 2.36), +0.07 Å for Ge–Se (2.31 Å long), −0.08 Å for Ag–S (2.53 Å long) and −0.02 to −0.01 Å for Ag–Se (2.61 to 2.75 Å long, and changing most at 2.75).", "With a least direct gap of only 0.76 eV in r²SCAN+rVV10, the Raman strengths are rough, and in our test a gap of 1.2 eV gave ZnO the wrong strongest line. They grow fast as a gap narrows, so any error in the gap shows in them, and a laser of 2.33 eV that is near the real gap, or above it, gives other strengths, by resonance.", "Polar modes are given at their transverse frequencies, with only the Raman area that is scattered within about 15 cm⁻¹ of those. Their longitudinal and oblique waves scatter at other frequencies, up to 358 cm⁻¹, and are left out of the lines, the total and the shares."]}, "run_times": {"this_property": ["Our DFT code, r²SCAN+rVV10 finite-difference Γ-point phonons with their ground state (12 atoms, 120 k-points): 3.8 min on 16 vCPUs (AMD EPYC).", "Our DFT code, r²SCAN DFPT permittivity and Born charges with their ground state (12 atoms, 120 k-points, further k-points of its own for the field's response): 2.2 min on 16 vCPUs (AMD EPYC).", "Our DFT code, r²SCAN DFPT Raman tensors and χ⁽²⁾ with their ground state (12 atoms, 4×4×4 k-mesh, 252-point k-mesh for the density and further k-points of its own for the field's response): 23 min on 16 vCPUs (Intel Xeon).", "Together these used 7.7 vCPU-hours."]}}